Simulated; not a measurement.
{"formula": "MoCoNi", "space_group": "Imm2", "property": "magnetic ordering temperature, exchange couplings and magnons", "method": {"name": "r²SCAN linear response, with a classical Monte Carlo", "program": "The DFT code and UppASD 6.0.2"}, "notes": ["The spins are turned slightly, with all the electrons free to relax, and the energy is mapped on E = −Σ J e·e over pairs of unit vectors, so a positive J favours parallel spins.", "The response is on a k-mesh of 1,215 points, with 72 empty bands and a smearing of 0.1 eV.", "The model leaves out anisotropy, which can hold a collinear order against a small gain.", "The Curie–Weiss temperature is much rougher than an ordering temperature, and can have the wrong sign where couplings compete.", "A coupling's neighbours are the number of such pairs that an atom of its first site has, on average.", "The remaining notes are on the crystal's structure and ground state.", "r²SCAN puts the magnetic metals Cr, Fe and Co too low in energy beside many of their compounds, so one that has been made can seem unstable, most of all where that element is among its competing phases.", "r²SCAN can give a metal moments that are too large, or that the real one lacks, and can choose the wrong order."], "caution": "Some of these results are doubtful; see the notes after them.", "structure": {"cell": {"a": 2.667, "b": 3.531, "c": 7.723}, "sites": [["Mo", "2a", 0, 0, 0], ["Co", "2a", 0, 0, 0.3295], ["Ni", "2a", 0, 0, 0.6703]], "relaxed_in": "r²SCAN", "starting_structure": "a calculated one from the Alexandria database"}, "values": {"neel_temperature_K": null, "mean_field_temperature_K": null, "curie_weiss_temperature_K": -358, "model_keeps_the_order": false, "magnon_bandwidth_meV": null, "mean_spins_with_what_they_induce_μB": {"Co": 0.91}, "chief_couplings": [{"pair": "Co–Co", "distance_Å": 2.67, "neighbours": 2, "spins": "opposed", "J_meV": -24.5}, {"pair": "Co–Co", "distance_Å": 3.53, "neighbours": 2, "spins": "opposed", "J_meV": -3.6}, {"pair": "Co–Co", "distance_Å": 4.42, "neighbours": 4, "spins": "parallel", "J_meV": -0.8}, {"pair": "Co–Co", "distance_Å": 4.45, "neighbours": 8, "spins": "half opposed", "J_meV": -2.6}, {"pair": "Co–Co", "distance_Å": 5.33, "neighbours": 2, "spins": "parallel", "J_meV": -2.9}, {"pair": "Co–Co", "distance_Å": 6.4, "neighbours": 4, "spins": "opposed", "J_meV": -1.4}]}, "ground_state": {"method": "r²SCAN", "program": "dft", "energy_above_hull_meV_per_atom": 105, "magnetic_order": "antiferromagnetic"}, "notes_on_the_results": {"notes": ["In this calculation it is a metal. The moments on Mo (0.11 μB) and Ni (0.10 μB) count as induced, and not as spins.", "All of one atom's couplings add up to: Co +52.5 meV. In such a sum each counts as positive where it favours this order. The model fades them out between 7 and 14 Å, and each sum is of the faded ones, though the chief couplings are given whole. Pairs that the crystal's symmetry relates have different couplings in this order, which no Heisenberg model on a rigid lattice would give. The couplings are therefore averaged for all but the magnons, and then add up to: Co +47.9 meV. In the model, parallel spins lie 70 meV per spin above this order, with the structure held.", "Cooled in UppASD, the model ends in a spiral or canted state, 1.0 meV per spin below this order. That gain is 4.1% of the cooled state's energy. In that state the Co–Co pairs at 4.45 Å that are opposed in this order have a mean cosine of 0.00, and the Co–Co pairs at 4.45 Å that are parallel in this order have a mean cosine of 0.00.", "In a classical Monte Carlo (UppASD) the cooled state orders at 63 K, against 193 K in mean field. Since that state isn't the collinear order that was calculated, neither of its temperatures is given as a value. Couplings from small turns may not hold so far from the calculated order, so they suggest only that turning some spins would lower it. Moments this small change their size as they turn, which the model leaves out, so the temperatures may be wrong by a factor of two or more."]}, "run_times": {"this_property": ["r²SCAN single point (6 atoms, 192 k-points, spin-polarised, light settings): 10 s on 4 vCPUs (AMD EPYC).", "r²SCAN single point with exchange couplings (6 atoms, 1,215 k-points, spin-polarised): 39 min on 16 vCPUs (AMD EPYC).", "UppASD, classical Heisenberg Monte Carlo temperature scan with the model's ground state and spin waves (2 spins and 326 couplings per cell, supercells of some thousands of spins): 54 s on 16 vCPUs (Intel Xeon).", "Together these used 11 vCPU-hours."]}}